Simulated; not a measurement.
{"formula": "NiO", "space_group": "Fm-3m", "property": "sound speeds, the Debye temperature, and rough estimates of the thermal conductivity", "method": {"name": "Christoffel's equation for sound, starting from the crystal as relaxed in MS2", "program": "VASP 6.6.1", "in_general": "The elastic constants, from strained cells in the ground state's own method, give the speeds and the Debye temperature. Cahill's model gives the conductivity of a glass, and Slack's formula a rough one for the crystal, with no scattering calculated and the anharmonicity guessed from Poisson's ratio. In our test on 51 measured crystals, with r²SCAN's elastic constants, Slack's was typically off by a factor of 2.6, either way. The ground state's own program gives the stresses. Our own scripts fit the elastic constants to them, and apply the published formulas."}, "values": {"longitudinal_sound_speed_of_a_polycrystal_in_km/s": null, "shear_sound_speed_of_a_polycrystal_in_km/s": null, "Debye_mean_of_the_sound_speeds_in_km/s": null, "highest_sound_speed_in_any_direction_in_km/s": null, "lowest_sound_speed_in_any_direction_in_km/s": null, "acoustic_impedance_of_a_polycrystal_in_MRayl": null, "Debye_temperature_from_the_elastic_constants_in_K": null, "least_lattice_thermal_conductivity_at_300_K_by_Cahill's_model_in_W/(m_K)": null, "lattice_thermal_conductivity_at_300_K_by_Slack's_formula_in_W/(m_K)": null}, "structure": {"cell": {"a": 4.162}, "sites": [["Ni", "4a", 0, 0, 0], ["O", "4b", 0.5, 0.5, 0.5]], "relaxed_in": "MS2", "starting_structure": "a measured one from the Crystallography Open Database"}, "notes_on_the_results": {"notes": ["Sound, from the elastic constants by VASP's MS2: not settled. A strained cell lies 0.4 meV per atom higher than it would if its stress were linear in the strain, so the stresses give no reliable elastic constants. That can happen where a strain lets an open shell's orbitals or spins settle into another state, or where the crystal is near an instability."]}, "run_times": {"this_calculation": ["The learned potential PET-OMat, finite-difference Hessian to precondition DFT's relaxation, 5 runs (4 atoms): 1 s each on 4 vCPUs (AMD EPYC), summing to 5 s.", "VASP, MS2 relaxation in a fixed cell for the elastic constants, 5 runs (4 atoms, 500 k-points, spin-polarised, 1 step): 1.7 to 3.5 min each on 16 vCPUs, summing to 14 min.", "Together these used 3.8 vCPU-hours."]}}